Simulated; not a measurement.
{"formula": "Ca2Rh4Sn3", "space_group": "Cmce", "property": "relaxed structure and formation energy", "method": {"name": "r²SCAN", "program": "dft", "known_error": "On alloys and other crystals with few anions or none in our tests, it missed measured formation enthalpies by 0.05 eV per atom and volumes by 1.5% on average. Its competing phases and elements may have used any of our builds. Put on one zero, their energies agreed within 0.13 meV per atom in nine of ten, but about one magnetic run in fifty ended in another state."}, "notes": ["A learned potential took the relaxation's first steps, and DFT finished it. No distortion of lower symmetry was looked for, except any that an order of spins or orbitals brings, so the crystal may be unstable against one.", "The values with spin–orbit coupling rest on a further run, with no atom moved. All the others leave it out.", "The hull is built from a list of measured and predicted phases of these elements, in the same method. Most of those were relaxed by a learned potential and then loosely by DFT, which in a few left the potential's cell as it was.", "In our tests the cohesive energies of 22 transition metals missed by 0.4 eV per atom on average, and a compound carries its elements' errors in proportion.", "The states at the Fermi level are averaged over about 0.1 eV.", "A label such as Rh1 counts that element's sites, in the structure's order.", "The formation energy is relative to fcc Ca, fcc Rh and grey Sn.", "Our list of phases has no other structure of this formula, so none was compared.", "r²SCAN puts grey tin, the reference for Sn, about 0.1 eV per atom too far below white tin, the metal (against the real difference in Mehl et al., arXiv:2010.07168). So a metal's formation energy can be about 0.1 eV too high for each Sn atom, as our fit to measured intermetallics also finds, with a wide scatter. That changes its energy above the hull only where elemental Sn is a competing phase."], "structure": {"cell": {"a": 6.041, "b": 15.889, "c": 7.373}, "sites": [["Ca", "8f", 0, 0.1007, 0.4191], ["Rh", "8e", 0.25, 0.4306, 0.25], ["Rh", "8f", 0, 0.1728, 0.0226], ["Sn", "4a", 0, 0, 0], ["Sn", "8e", 0.25, 0.2658, 0.25]], "relaxed_in": "r²SCAN", "before_relaxation": {"source": "a calculated one from the Open Quantum Materials Database", "space_group": "Cmce", "cell": {"a": 6.096, "b": 15.952, "c": 7.441}, "sites": [["Ca", "8f", 0, 0.1009, 0.4185], ["Rh", "8e", 0.25, 0.4319, 0.25], ["Rh", "8f", 0, 0.1726, 0.024], ["Sn", "4a", 0, 0, 0], ["Sn", "8e", 0.25, 0.2664, 0.25]]}}, "values": {"formation_energy_eV_per_atom": -0.651, "energy_above_hull_meV_per_atom": 1, "cohesive_energy_eV_per_atom": 4.62, "band_gap_eV": 0.0, "states_at_fermi_level_per_eV_per_atom": 0.39, "unenhanced_sommerfeld_coefficient_mJ_per_K2_per_mol_of_atoms": 0.93, "density_g_per_cm3": 7.96, "volume_Å3_per_atom": 19.66, "magnetic_order": "none", "formation_energy_with_spin_orbit_eV_per_atom": -0.647, "band_gap_with_spin_orbit_eV": 0.0, "states_at_fermi_level_with_spin_orbit_per_eV_per_atom": 0.4, "dimensions_of_bonding": 3, "is_polar": false, "nearest_neighbours_Å": {"Rh–Sn": 2.62, "Ca–Rh": 2.91}, "neighbours": {"Ca": "7 Rh at 2.91 to 3.34 Å, 7 Sn at 3.27 to 3.57 Å and 1 Ca at 3.42 Å", "Rh1": "3 Sn (1 at 2.62 and 2 at 2.63 Å), 4 Ca (2 at 2.91 and 2 at 3.34 Å) and 4 Rh (2 at 3.00 and 2 at 3.02 Å)", "Rh2": "5 Sn (4 at 2.70 and 1 at 2.75 Å), 2 Rh at 3.00 Å and 3 Ca (1 at 3.14 and 2 at 3.26 Å)", "Sn1": "6 Rh (4 at 2.63 and 2 at 2.75 Å) and 6 Ca (4 at 3.47 and 2 at 3.48 Å) [distorted icosahedron]", "Sn2": "5 Rh (1 at 2.62 and 4 at 2.70 Å), 2 Sn at 3.02 Å and 4 Ca (2 at 3.27 and 2 at 3.57 Å)"}, "lowest_mixture_of_other_formulas": [{"formula": "CaRh3Sn2", "space_group": "P6mm", "share_of_atoms": 0.667, "formation_energy_eV_per_atom": -0.603, "structure_is_from": "Alexandria"}, {"formula": "CaRhSn", "space_group": "Pnma", "share_of_atoms": 0.333, "formation_energy_eV_per_atom": -0.751, "structure_is_from": "OQMD"}], "energy_above_that_mixture_meV_per_atom": 1}, "notes_on_the_results": {"notes": ["The relaxed crystal is itself among the listed phases, one from OQMD.", "No lower state came from starting with parallel spins."]}, "run_times": {"relaxation_and_ground_state": ["The learned potential PET-MAD, first guess at the structure, which DFT may not use (18 atoms): 16 s on 4 vCPUs (AMD EPYC).", "r²SCAN single point, 2 runs (18 atoms): 24 s (96 k-points, light settings) and 37 s (36 k-points, spin-polarised) on 4 vCPUs (Intel Xeon).", "r²SCAN single point, 3 runs (18 atoms): from 10 s (240 k-points) to 18 s (96 k-points, spin-polarised, light settings) on 16 vCPUs, summing to 39 s.", "r²SCAN relaxation (18 atoms, 120 k-points, 5 steps): 31 s on 16 vCPUs (Intel Xeon).", "r²SCAN single point with band energies (18 atoms, 144 k-points, bands at 134 k-points): 51 s on 16 vCPUs (AMD EPYC).", "r²SCAN single point with density of states (18 atoms, 48 k-points, 384-point k-mesh for the density of states): 15 s on 16 vCPUs (AMD EPYC).", "r²SCAN+SOC single point with density of states (18 atoms, 48 k-points, 384-point k-mesh for the density of states): 52 s on 16 vCPUs (AMD EPYC).", "Together these used 55 vCPU-minutes."]}}